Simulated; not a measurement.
{"formula": "AgCrSe2", "space_group": "R3m", "property": "Raman spectrum", "method": {"name": "harmonic modes at Γ, from force constants by displacements in r²SCAN, and Born charges and Raman tensors by perturbation theory in PBEsol, with Placzek's formula for a powder's areas at 532 nm and 300 K, off resonance", "program": "The DFT code, with our own scripts for the modes, their symmetries and their areas", "known_error": "In our tests on 11 magnets with a gap, ten of them with a U, half of 62 measured Raman lines were met within 1.2%, and nine in ten within 3.8%."}, "notes": ["Strongest means of largest area. Widths aren't calculated, and a narrow line may stand taller.", "At third order the DFT code takes a magnet only in a GGA without a U, whose gap is usually far too narrow, and the response may then be several times too large. So the lines' areas, the permittivity and any longitudinal frequency are unsettled, and nothing that rests on them counts as a value.", "Only a few kinds of bond are examined in naming a mode's motion, so it may also stretch others.", "Polar modes are given at their transverse frequencies, with only the Raman area that is scattered within about 15 cm⁻¹ of those. Their longitudinal and oblique waves scatter at other frequencies, and are left out of the lines, the total and the shares.", "Scattering by magnons is left out.", "The remaining notes are on the crystal's structure and ground state.", "r²SCAN can choose the wrong magnetic order, or give one to a crystal that really has none."], "caution": "Some of these results are doubtful; see the notes after them.", "structure": {"cell": {"a": 3.729, "c": 21.108}, "sites": [["Ag", "3a", 0, 0, 0], ["Cr", "3a", 0, 0, 0.1511], ["Se", "3a", 0, 0, 0.417], ["Se", "3a", 0, 0, 0.8801]], "relaxed_in": "r²SCAN", "starting_structure": "a measured one from the Crystallography Open Database"}, "values": {"lines_allowed_by_symmetry": 6, "strongest_line_cm-1": null, "strongest_line_percent_of_area": null, "strongest_line_efficiency_1e-9_per_cm_per_sr": null, "total_efficiency_1e-9_per_cm_per_sr": null, "lines": [{"frequency_cm-1": 41, "symmetry": "E", "area_percent_of_strongest": null, "kinetic_energy_and_motion": "Ag 65%, Se 24%"}, {"frequency_cm-1": 148, "symmetry": "E", "area_percent_of_strongest": null, "kinetic_energy_and_motion": "Se 99%"}, {"frequency_cm-1": 153, "symmetry": "A1", "area_percent_of_strongest": null, "kinetic_energy_and_motion": "Ag 56%, Se 38%; stretches Ag–Se"}, {"frequency_cm-1": 204, "symmetry": "A1", "area_percent_of_strongest": null, "kinetic_energy_and_motion": "Se 79%; stretches Ag–Se and Cr–Se"}, {"frequency_cm-1": 250, "symmetry": "E", "area_percent_of_strongest": null, "kinetic_energy_and_motion": "Cr 73%, Se 27%; stretches Cr–Se"}, {"frequency_cm-1": 285, "symmetry": "A1", "area_percent_of_strongest": null, "kinetic_energy_and_motion": "Cr 67%, Se 33%; stretches Cr–Se"}], "optical_modes_by_where_symmetry_allows_them": {"Raman and infrared": "3A1 + 3E"}, "mean_electronic_permittivity_in_PBEsol": null}, "ground_state": {"method": "r²SCAN", "program": "dft", "energy_above_hull_meV_per_atom": 0, "magnetic_order": "antiferromagnetic"}, "notes_on_the_results": {"notes": ["Its lines under 50 cm⁻¹ aren't counted among the strongest, in the shares or in the efficiencies. They lie close to the laser's own line, and their areas go nearly as the inverse square of an unsure frequency. As calculated, and in percent of the strongest line above 50 cm⁻¹, the area is 383 at 41 cm⁻¹.", "By the unsettled areas, the line of largest area above 50 cm⁻¹, at 148 cm⁻¹ and of symmetry E, has an efficiency of 5214 × 10⁻⁹ per cm and steradian, and 57% of the area of all the transverse lines above 50 cm⁻¹. Together, they have 9184 × 10⁻⁹ per cm and steradian.", "For the three strongest lines above 50 cm⁻¹ by the unsettled areas, the sites with at least 15% of the kinetic energy are: Se1 (61%) and Se2 (38%) in the E line at 148 cm⁻¹; Ag (56%) and Se1 (38%) in the A1 line at 153 cm⁻¹; Se2 (47%) and Se1 (33%) in the A1 line at 204 cm⁻¹. An element's sites are numbered in the structure's order.", "The Raman tensors hadn't quite settled with the k-points and the real-space grids. The DFT code bounds their error by 22% of the largest entry, and a strength goes as their square.", "With a least direct gap of only 0.80 eV in PBEsol, the Raman strengths are rough, and in our test a gap of 1.2 eV gave ZnO the wrong strongest line. They grow fast as a gap narrows, so any error in the gap shows in them, and a laser of 2.33 eV that is near the real gap, or above it, gives other strengths, by resonance.", "A separate calculation of its harmonic spectrum, by frozen waves, found no imaginary mode at its own wavevectors.", "The remaining notes are on the crystal's structure and ground state.", "Learned potentials relaxed some other structures of this formula and put them higher, and DFT didn't calculate them, so one may still be lower.", "Without a U, the gap in r²SCAN of a compound with moments on an open d shell can be several times too narrow."]}, "run_times": {"this_property": ["r²SCAN finite-difference Γ-point phonons with their ground state (8 atoms, 169 k-points, spin-polarised): 7.2 min on 4 vCPUs (Intel Xeon Platinum 8259CL).", "r²SCAN finite-difference Γ-point phonons with their ground state (8 atoms, 675 k-points, spin-polarised): 3.2 min on 16 vCPUs (AMD EPYC).", "PBEsol single point, 4 runs (8 atoms, spin-polarised): from 7 s (64 k-points) to 31 s (256 k-points) on 4 vCPUs, summing to 56 s.", "PBEsol DFPT Raman tensors and χ⁽²⁾ with their ground state, 2 runs (8 atoms, spin-polarised): 54 min (64 k-points, 280-point k-mesh for the field's response in a reduced basis) and 79 min (128 k-points, 784-point k-mesh for the field's response in a reduced basis) on 16 vCPUs (AMD EPYC).", "PBEsol DFPT permittivity and Born charges with their ground state (8 atoms, 169 k-points, further k-points of its own for the field's response, spin-polarised): 38 s on 16 vCPUs (AMD EPYC).", "PBEsol single point with band energies, 3 runs (8 atoms, 256 k-points, spin-polarised): from 18 s (bands at 15 k-points) to 29 s (bands at 89 k-points) on 4 vCPUs, summing to 73 s.", "Together these used 37 vCPU-hours."]}}